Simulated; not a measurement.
{"formula": "TaZn3Ga3", "space_group": "R-3m", "property": "orbital make-up of the electronic states", "method": {"name": "r²SCAN, with Löwdin's projections of the states", "program": "our DFT code", "known_error": "In our tests on 61 crystals, our DFT code and VASP agreed within 0.05 eV on a centre and 1 point on a share nine times in ten, but another choice of orbitals often changes a share by 10 to 60% of itself, and typically moves a centre by 0.1 eV, or by 0.3 for an early metal's d and 0.7 for a metal's p."}, "notes": ["Our DFT code projects the states on free atoms' orbitals, made orthogonal by Löwdin's method, and our own script averages over energy, so counts and shares are approximate.", "A shell's centre is the mean energy of the middle 80% of its filled states, over all its element's atoms, and its marks are the means around their 10% and 90% points. Its count includes its share of the bonds, so a formally empty shell has one too.", "In our tests against measurement (in arXiv:1505.05245 and arXiv:2007.11150), r²SCAN put the d states of Zn and Cd 1.6 to 3.2 eV too high.", "Energies are from the Fermi level, and states are counted down to −17 eV. A shell may have gaps between its marks, so its centre is a mean and needn't be a level. Weight in a distant band can pull a mark far out, and the centre too.", "Densities of states are of both spins, and are converged to about 5%, except beside narrow peaks and in dips. Those at the Fermi level are averaged over about 0.1 eV, so beside a steep edge they take in its tail.", "The rest of the states lies in shells that aren't named, such as most elements' outer s, or in no orbital, as between the atoms. Most metals' empty p shells aren't projected on, so their neighbours' counts and shares take in part of that weight.", "These states are calculated without spin–orbit coupling, which would split Ta 5d."], "values": {"filled_shells": {"Ta 5d": {"electrons_per_atom": 4.8, "centre_eV": -2.71, "lower_mark_eV": -6.5, "upper_mark_eV": -1.2}, "Zn 3d": {"electrons_per_atom": 10.0, "centre_eV": -7.87, "lower_mark_eV": -8.3, "upper_mark_eV": -7.4}, "Ga 4s": {"electrons_per_atom": 1.1, "centre_eV": -7.26, "lower_mark_eV": -10.7, "upper_mark_eV": -3.3}, "Ga 4p": {"electrons_per_atom": 2.4, "centre_eV": -4.42, "lower_mark_eV": -9.0, "upper_mark_eV": -1.3}}, "states_at_the_fermi_level_per_eV_per_atom": 0.19, "mean_states_per_eV_per_atom_in_ranges_from_the_fermi_level": {"−1.5 to 0 eV": 0.2, "−0.3 to 0 eV": 0.18, "0 to 0.3 eV": 0.22, "0 to 1.5 eV": 0.37}, "shares_at_the_fermi_level_percent": {"Ga 4p": 47, "Ta 5d": 23, "Ga 4s": 5, "Zn 3d": 1, "the rest": 24}, "states_at_the_fermi_level_per_eV_per_atom_of_its_element": {"Ta 5d": 0.31, "Zn 3d": 0.006, "Ga 4s": 0.022, "Ga 4p": 0.21}}, "structure": {"cell": {"a": 5.405, "c": 13.778}, "sites": [["Ta", "3a", 0, 0, 0], ["Zn", "9d", 0.5, 0, 0.5], ["Ga", "9e", 0.5, 0, 0]], "relaxed_in": "r²SCAN", "starting_structure": "a calculated one, made by putting other elements into a structure from the Materials Project or the Crystallography Open Database and relaxing it with the learned potential PET-OMat"}, "ground_state": {"method": "r²SCAN", "program": "our DFT code", "energy_above_hull_meV_per_atom": 0, "magnetic_order": "none"}, "notes_on_the_results": {"notes": ["Within 1.5 eV of the Fermi level the density of states, per eV and atom and averaged over about 0.1 eV, is highest (0.57) at the upper end of that range. Within 1.5 eV of the Fermi level it is lowest (0.14) at −1.00 eV."]}, "run_times": {"this_property": ["Our DFT code, r²SCAN single point with density of states (7 atoms, 8×8×8 k-mesh, 15×15×15 k-mesh for the density of states): 14 s on 16 vCPUs (AMD EPYC)."]}}